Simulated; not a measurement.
{"formula": "Mg3CuAg2", "space_group": "P4/mmm", "property": "plasma frequency and Fermi velocity", "method": {"name": "r²SCAN", "program": "The DFT code and BoltzTraP2 26.3.1", "known_error": "In our tests on 28 metals, its plasma frequencies missed the measured ones by 13% in the median and were mostly too high, most of all in the magnets Fe and FeSn, at 1.7 and 2.6 times the measured."}, "notes": ["BoltzTraP2 interpolated the bands from 1200 irreducible k-points. The sums over the Fermi surface are at 300 K, without spin–orbit coupling. The plasma frequency is Drude's, unscreened. All electrons are taken to have one mean free path λ, which isn't calculated. Correlations that make electrons heavier are left out."], "values": {"plasma_frequency_eV": 8.18, "rms_fermi_velocity_1e5_m_per_s": 12.6, "resistivity_times_mean_free_path_1e-16_ohm_m2": 9.59, "lowest_plasma_frequency_eV": 8.14, "highest_plasma_frequency_eV": 8.2, "resistivity_times_mean_free_path_along_best_axis_1e-16_ohm_m2": 9.32, "resistivity_times_mean_free_path_along_worst_axis_1e-16_ohm_m2": 10.2}, "structure": {"cell": {"a": 3.225, "c": 9.858}, "sites": [["Mg", "1a", 0, 0, 0], ["Mg", "2g", 0, 0, 0.347], ["Cu", "1d", 0.5, 0.5, 0.5], ["Ag", "2h", 0.5, 0.5, 0.1743]], "relaxed_in": "r²SCAN", "starting_structure": "a calculated one from the Alexandria database"}, "ground_state": {"method": "r²SCAN", "program": "dft", "energy_above_hull_meV_per_atom": 21, "magnetic_order": "none"}, "notes_on_the_results": {"notes": ["The plasma frequency is 8.20 eV in the ab plane and 8.14 along c, with a root mean square of 8.18. On their own k-mesh, these sums have 0.27 states per eV and atom at the Fermi level.", "The resistivity times λ is 9.32 × 10⁻¹⁶ Ω m² in the ab plane and 10.2 along c, with a harmonic mean of 9.59."]}, "run_times": {"this_property": ["r²SCAN single point with band energies, 5 runs (6 atoms, 432 k-points): from 12 s (bands at 84 k-points) to 28 s (bands at 320 k-points) on 4 vCPUs (AMD EPYC), summing to 1.8 min.", "r²SCAN single point with band energies, 2 runs (6 atoms, 432 k-points): 13 s (bands at 1,200 k-points) and 15 s (bands at 480 k-points) on 16 vCPUs (AMD EPYC).", "BoltzTraP2, band interpolation and Boltzmann transport, 4 runs (6 atoms, 5 bands): from 10 s (84 irreducible k-points) to 14 s (1,200 irreducible k-points) on 4 vCPUs (AMD EPYC), summing to 45 s.", "Together these used 18 vCPU-minutes."]}}